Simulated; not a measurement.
{"formula": "SrMg5In7", "space_group": "Imm2", "property": "relaxed structure and formation energy", "method": {"name": "r²SCAN", "program": "dft", "known_error": "On alloys and other crystals with few anions or none in our tests, it missed measured formation enthalpies by 0.05 eV per atom and volumes by 1.5% on average. Its competing phases and elements may have used any of our builds. Put on one zero, their energies agreed within 0.13 meV per atom in nine of ten, but about one magnetic run in fifty ended in another state."}, "notes": ["A learned potential took the relaxation's first steps, and DFT finished it. No distortion of lower symmetry was looked for, except any that an order of spins or orbitals brings, so the crystal may be unstable against one.", "The hull is built from a list of measured and predicted phases of these elements, in the same method. Most of those were relaxed by a learned potential and then loosely by DFT, which in a few left the potential's cell as it was.", "The states at the Fermi level are averaged over about 0.1 eV.", "A label such as Mg1 counts that element's sites, in the structure's order.", "The formation energy is relative to fcc Sr (ferromagnetic in r²SCAN, unlike the real metal; the moments lower that metal by about 8 meV per Sr atom), hcp Mg and tetragonal In.", "Our list of phases has no other structure of this formula, so none was compared."], "structure": {"cell": {"a": 6.248, "b": 10.374, "c": 9.982}, "sites": [["Sr", "2a", 0, 0, 0], ["Mg", "2b", 0, 0.5, 0.2641], ["Mg", "8e", 0.2475, 0.2518, 0.7485], ["In", "2a", 0, 0, 0.3515], ["In", "2a", 0, 0, 0.653], ["In", "2b", 0, 0.5, 0.7288], ["In", "4d", 0, 0.301, 0.4941], ["In", "4d", 0, 0.3444, 0.0029]], "relaxed_in": "r²SCAN", "before_relaxation": {"source": "a calculated one from the Alexandria database", "space_group": "Imm2", "cell": {"a": 6.246, "b": 10.429, "c": 10.171}, "sites": [["Sr", "2a", 0, 0, 0], ["Mg", "2b", 0, 0.5, 0.2649], ["Mg", "8e", 0.2486, 0.2517, 0.7471], ["In", "2a", 0, 0, 0.3506], ["In", "2a", 0, 0, 0.6547], ["In", "2b", 0, 0.5, 0.7226], ["In", "4d", 0, 0.3011, 0.492], ["In", "4d", 0, 0.3456, 0.0016]]}}, "values": {"formation_energy_eV_per_atom": -0.217, "energy_above_hull_meV_per_atom": 38, "cohesive_energy_eV_per_atom": 2.3, "band_gap_eV": 0.0, "states_at_fermi_level_per_eV_per_atom": 0.35, "unenhanced_sommerfeld_coefficient_mJ_per_K2_per_mol_of_atoms": 0.81, "density_g_per_cm3": 5.2, "volume_Å3_per_atom": 24.88, "magnetic_order": "none", "dimensions_of_bonding": 3, "is_polar": true, "nearest_neighbours_Å": {"Mg–In": 2.97, "In–In": 3.01, "Mg–Mg": 3.06, "Sr–In": 3.46}, "neighbours": {"Sr": "10 In at 3.46 to 3.87 Å and 10 Mg (6 at 3.91 and 4 at 3.94 Å)", "Mg1": "4 Mg at 3.06 Å, 6 In (2 at 3.07, 2 at 3.09 and 2 at 3.31 Å) and 2 Sr at 3.91 Å [distorted icosahedron]", "Mg2": "7 In at 2.97 to 3.19 Å, 3 Mg (1 at 3.06, 1 at 3.09 and 1 at 3.15 Å) and 2 Sr at 3.91 and 3.94 Å [icosahedron]", "In1": "5 In (1 at 3.01, 2 at 3.36 and 2 at 3.43 Å), 4 Mg at 3.19 Å and 1 Sr at 3.51 Å", "In2": "3 In (1 at 3.01 and 2 at 3.50 Å), 6 Mg (4 at 3.18 and 2 at 3.31 Å) and 1 Sr at 3.46 Å", "In3": "4 Mg at 3.01 Å, 6 In (2 at 3.12, 2 at 3.18 and 2 at 3.36 Å) and 2 Sr at 3.87 Å [distorted icosahedron]", "In4": "5 Mg (2 at 2.97, 2 at 3.02 and 1 at 3.09 Å), 5 In at 3.12 to 3.50 Å and 2 Sr at 3.74 Å", "In5": "5 Mg (1 at 3.07, 2 at 3.08 and 2 at 3.12 Å), 4 In (1 at 3.18, 1 at 3.23 and 2 at 3.47 Å) and 1 Sr at 3.57 Å"}, "lowest_mixture_of_other_formulas": [{"formula": "MgIn", "space_group": "P4/mmm", "share_of_atoms": 0.615, "formation_energy_eV_per_atom": -0.136, "structure_is_from": "the Materials Project"}, {"formula": "SrMgIn3", "space_group": "I-4m2", "share_of_atoms": 0.385, "formation_energy_eV_per_atom": -0.444, "structure_is_from": "the Materials Project"}], "energy_above_that_mixture_meV_per_atom": 38}, "notes_on_the_results": {"notes": ["The relaxed crystal is itself among the listed phases, one from Alexandria.", "No moments survive from a start with parallel spins."]}, "run_times": {"relaxation_and_ground_state": ["The learned potential PET-MAD, first guess at the structure, which DFT may not use (13 atoms): 50 s on 4 vCPUs (Intel Xeon).", "r²SCAN single point, 3 runs (13 atoms): from 18 s (96 k-points, light settings) to 29 s (32 k-points, spin-polarised) on 4 vCPUs (AMD EPYC), summing to 73 s.", "r²SCAN single point (13 atoms, 288 k-points): 14 s on 16 vCPUs (AMD EPYC).", "r²SCAN relaxation, 2 runs (13 atoms): 18 s (144 k-points, 5 steps) and 20 s (288 k-points, 4 steps) on 16 vCPUs (AMD EPYC).", "r²SCAN single point with band energies (13 atoms, 160 k-points, bands at 136 k-points): 31 s on 16 vCPUs (AMD EPYC).", "Together these used 30 vCPU-minutes."]}}